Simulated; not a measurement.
{"formula": "Ga2Ti7O6", "space_group": "C2/m", "property": "Bader charges", "method": {"name": "r²SCAN, with Bader's analysis of the density", "program": "our DFT code", "known_error": "In our tests on over 100 crystals, our DFT code's and VASP's mean charges of an element differed by 0.01 e in the median, and by about 0.3 e at most, in perchlorates, where our DFT code's match a calculation with all the electrons."}, "notes": ["Sites are numbered by element in the order of the structure's list, and are given only where an element's atoms differ by 0.05 e or more.", "A Bader charge is not an oxidation state: in a salt it's usually smaller, and in an alloy it also counts how the atoms share the space.", "Our own script averages the atoms' charges, and gives any maximum of the density on a bond between two like atoms of a non-metal or metalloid to those atoms.", "Electrons between the atoms, as in an electride, count as an atom's unless the density has a maximum there."], "structure": {"cell": {"a": 17.242, "b": 2.964, "c": 7.214, "beta": 105.86}, "sites": [["Ga", "4i", 0.0619, 0, 0.6874], ["Ti", "2a", 0, 0, 0], ["Ti", "4i", 0.2101, 0, 0.6542], ["Ti", "4i", 0.3385, 0, 0.0394], ["Ti", "4i", 0.4259, 0, 0.6195], ["O", "4i", 0.2343, 0, 0.1475], ["O", "4i", 0.3108, 0, 0.5414], ["O", "4i", 0.4193, 0, 0.883]], "relaxed_in": "r²SCAN", "starting_structure": "a calculated one from the Open Quantum Materials Database"}, "values": {"mean_charges_e": {"Ga": -1.45, "Ti": 1.57, "O": -1.35}, "charges_of_unlike_sites_e": {"Ti1": 1.65, "Ti2": 1.73, "Ti3": 1.54, "Ti4": 1.39, "O1": -1.4, "O2": -1.29, "O3": -1.36}, "mean_basin_volumes_Å3": {"Ga": 20.9, "Ti": 9.7, "O": 11.3}}, "ground_state": {"method": "r²SCAN", "program": "our DFT code", "energy_above_hull_meV_per_atom": 0, "magnetic_order": "none"}, "run_times": {"this_property": ["Our DFT code, r²SCAN single point with Bader charges (15 atoms, 560 k-points): 30 s on 16 vCPUs (Intel Xeon)."]}}